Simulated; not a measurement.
{"formula": "YNiSi3", "space_group": "Cmmm", "property": "relaxed structure and ground state", "method": {"name": "r²SCAN", "program": "dft", "in_general": "The crystal is relaxed with density functional theory in a plane-wave PAW code, using r²SCAN, a meta-GGA functional, with spin. DFT starts from a learned potential's guess (PET-MAD or PET-OMat) where that lies near the starting structure, and from the starting structure too where the guess goes far. A few collinear magnetic orders are tried wherever a moment survives, and the relaxation keeps the starting symmetry unless such an order lowers it. All this is at 0 K, for perfectly ordered crystals, without zero-point energy, spin–orbit coupling, a Hubbard U or long-range dispersion forces."}, "structure": {"cell": {"a": 3.925, "b": 20.932, "c": 3.955}, "sites": [["Y", "4i", 0, 0.1687, 0], ["Ni", "4j", 0, 0.3902, 0.5], ["Si", "4i", 0, 0.4438, 0], ["Si", "4j", 0, 0.0562, 0.5], ["Si", "4j", 0, 0.2824, 0.5]], "relaxed_in": "r²SCAN", "starting_structure": "a calculated one from the Materials Project", "before_relaxation": {"space_group": "Cmmm", "cell": {"a": 3.916, "b": 20.938, "c": 3.96}, "sites": [["Y", "4i", 0, 0.1688, 0], ["Ni", "4j", 0, 0.3902, 0.5], ["Si", "4i", 0, 0.4438, 0], ["Si", "4j", 0, 0.0562, 0.5], ["Si", "4j", 0, 0.2825, 0.5]]}}, "values": {"volume_Å3_per_atom": 16.25, "density_g_per_cm3": 4.74, "formation_energy_eV_per_atom": -0.71, "cohesive_energy_eV_per_atom": 5.26, "band_gap_eV": 0.0, "magnetic_order": "none"}, "notes_on_the_results": {"notes": ["Relaxed YNiSi₃: space group Cmmm, 10 atoms in the primitive cell, 16.25 Å³ per atom, 4.74 g/cm³", "Neighbours: Y has 10 Si at 2.97 to 3.09 Å and 4 Ni at 3.05 Å. Ni has 5 Si (3 at 2.26 and 2 at 2.27 Å) and 4 Y at 3.05 Å. Si1 has 2 Ni at 2.27 Å, 1 Si at 2.35 Å and 2 Y at 3.07 Å [4 more Si at 2.79 Å]. Si2 has 2 Ni at 2.26 Å, 1 Si at 2.35 Å and 2 Y at 3.08 Å [4 more Si at 2.79 Å]. Si3 has 1 Ni at 2.26 Å, 2 Si at 2.39 Å and 6 Y (4 at 2.97 and 2 at 3.09 Å). The shortest Y–Y distance is 3.93 Å and Ni–Ni 3.93 Å.", "Formation energy: −0.710 eV per atom, from hcp Y (space group P6_3/mmc, ferromagnetic in r²SCAN, unlike the real metal; the moments lower it by about 40 meV per atom), ferromagnetic fcc Ni (space group Fm-3m) and Si (space group Fd-3m).", "Magnetism: no moments. No lower state came from starting with parallel spins.", "Band gap (r²SCAN): none, so it is a metal. The density of states at the Fermi level, averaged over about 0.1 eV, is 0.25 per eV per atom."]}, "run_times": {"this_calculation": ["r²SCAN single point, 5 runs (10 atoms): from 8 s (243 k-points, spin-polarised, light settings) to 19 s (560 k-points) on 4 vCPUs, summing to 58 s.", "r²SCAN relaxation, 2 runs (10 atoms): 15 s (240 k-points, 6 steps) and 34 s (560 k-points, 4 steps) on 4 vCPUs (Intel Xeon).", "r²SCAN single point with band energies (10 atoms, 280 k-points, bands at 270 k-points): 24 s on 4 vCPUs (Intel Xeon 6975P-C).", "Together these used 8.7 vCPU-minutes."]}}